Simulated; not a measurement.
{"formula": "RbBr", "space_group": "Fm-3m", "property": "the electronic and static permittivities, Born charges and optical vibrations at Γ", "method": {"name": "the dielectric response, starting from the crystal as relaxed in PBE0", "program": "our DFT code", "run_in": "PBE0", "as_run": ["Our DFT code calculated the response to a field and the vibrations at Γ by perturbation theory in PBE0, for the relaxed crystal."], "by_quantity": ["birefringence: PBE0, of the electrons alone, at long wavelengths; in size", "refractive index: PBE0, of the electrons alone, at long wavelengths"], "in_general": "Perturbation theory gives the electronic permittivity and, except in most magnets, the Born charges. Where it can't take the ground state's functional, another stands in. Harmonic vibrations give the ions' part. Against measurements, r²SCAN's electronic permittivity was typically 5% off (HSE06's 2%), at worst 31% high or 66% low, and the top frequency 3%. Across 120 crystals, r²SCAN's static permittivity was typically 4% off below 20, and 21% above. Our DFT code gives the electrons' response and force constants. A repeat uses VASP. Our own scripts take slopes where runs give only forces or Berry phases, impose symmetry and sum rules, find the modes, and apply Gonze and Lee's formulas."}, "notes": ["Our DFT code calculated the response to a field and the vibrations at Γ by perturbation theory in PBE0, for the relaxed crystal."], "structure": {"cell": {"a": 6.97}, "sites": [["Rb", "4a", 0, 0, 0], ["Br", "4b", 0.5, 0.5, 0.5]], "relaxed_in": "PBE0", "starting_structure": "a measured one from the Crystallography Open Database"}, "values": {"electronic_permittivity": 2.36, "static_permittivity": 5.3, "refractive_index": 1.535, "birefringence": 0, "lowest_optical_vibration_at_Γ_in_cm⁻¹": 80, "highest_vibration_at_Γ_without_the_longitudinal_shift_in_cm⁻¹": 80, "highest_vibration_at_Γ_with_the_longitudinal_shift_in_cm⁻¹": 120}, "notes_on_the_results": {"notes": ["Electronic permittivity ε∞, with the ions held: 2.36. Well below the gap and above the vibrations, the mean gives a refractive index of 1.535.", "Born charges in e, as means over directions: Rb +1.16, Br −1.16.", "Static permittivity, with the ions free and the cell held: 5.32. The ions' part comes from the vibration at 80 cm⁻¹, whose kinetic energy is 52% Br and 48% Rb.", "Optical vibrations at Γ, without the longitudinal shift, in cm⁻¹: 80* (×3). Those marked * are infrared-active. With the field that a long polar wave brings, the highest frequency in any direction is 120 cm⁻¹."]}, "run_times": {"this_calculation": ["Our DFT code, PBE0 DFPT Γ-point phonons with their ground state (2 atoms, 5×5×5 k-mesh): 17 s on 16 vCPUs (Intel Xeon).", "Our DFT code, PBE0 single point (2 atoms, 3×3×3 k-mesh): 2 s on 16 vCPUs (Intel Xeon).", "Our DFT code, PBE0 DFPT permittivity and Born charges with their ground state, 2 runs (2 atoms): 4 s (3×3×3 k-mesh) and 12 s (5×5×5 k-mesh) on 16 vCPUs (Intel Xeon).", "Together these used 9.3 vCPU-minutes."]}}